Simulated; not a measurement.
{"formula": "Ga1.5Y0.5Se3", "space_group": "Cc", "property": "random alloy", "of": {"alloy": "(Ga1-xYx)2Se3", "x": 0.25}, "method": {"name": "r²SCAN on a special quasirandom cell of 80 atoms, at 0 K and without the entropy of mixing; the gap is HSE06's without spin–orbit coupling, self-consistent on one k-point, plus what a dense mesh adds in the end members, and with degenerate band edges averaged", "program": "The DFT code, and icet 4.0 for the arrangement", "known_error": "In our tests on 150 semiconductors to which it gave 1 to 4 eV, HSE06 missed the measured gap by 0.3 eV on average, and was up to about 1 eV too narrow in ionic ones."}, "notes": ["The gap with spin–orbit coupling is HSE06's, less the 0.04 eV that the coupling takes from the end members' gaps in r²SCAN, in proportion.", "The distances are means over each shared site's 4 nearest atoms in the structure that is given, and leave out any bond that the cell has formed since.", "Y is spread evenly over 2 kinds of site, though real atoms may prefer one."], "caution": "Some of these results are doubtful; see the notes after them.", "structure": {"cell": {"a": 6.884, "b": 11.993, "c": 6.993, "beta": 108.78}, "sites": [[{"Ga": 0.75, "Y": 0.25}, "4a", 0, 0.0961, 0], [{"Ga": 0.75, "Y": 0.25}, "4a", 0.0263, 0.2443, 0.5083], ["Se", "4a", 0.1318, 0.394, 0.3427], ["Se", "4a", 0.1396, 0.2641, 0.8686], ["Se", "4a", 0.1344, 0.0722, 0.3713]], "relaxed_in": "r²SCAN", "starting_structure": "one between the relaxed Ga2Se3 and Y2Se3, both begun in the structure of Ga2Se3, which is a measured one from the Crystallography Open Database"}, "values": {"band_gap_eV": 2.14, "band_gap_with_spin_orbit_eV": 2.1, "gap_type": null, "bowing_at_this_x_eV": null, "end_members_gaps_in_this_structure_eV": {"Ga2Se3": 2.11, "Y2Se3": 3.09}, "mixing_energy_meV_per_atom": 3.3, "interaction_parameter_eV_per_shared_site": 0.044, "formation_energy_eV_per_atom": -0.968, "density_g_per_cm3": 4.7, "volume_Å3_per_atom": 27.26, "volume_above_vegards_law_percent": -3.4, "mean_lengths_of_the_given_structures_bonds_Å": {"Ga–Se": 2.43, "Y–Se": 2.81}}, "ground_state": {"method": "r²SCAN", "program": "dft", "energy_above_hull_meV_per_atom": 109}, "notes_on_the_results": {"notes": ["The cell didn't keep the structure that is given, since its atoms moved up to 1.9 Å from their sites, so its values are those of a distorted form.", "The valence top has only 44% of its weight at Γ and the conduction bottom has only 40% of its weight at Γ, unlike an end member's, so the gap counts as neither direct nor indirect. It may be narrower in a larger cell.", "The bowing has no value, since a band edge is unlike the end members'. Taken as they stand, the gaps would give 1.62 eV.", "That figure is of the gap at Γ, which is 2.11 eV in Ga2Se3 and 3.46 in Y2Se3.", "Among measured and predicted phases the hull is of Ga2Se3 (Cc) and Y2Se3 (Fddd), and lies 106 meV per atom below the end members in this structure, from which the mixing energy is taken.", "The structure is the supercell's average, in Ga2Se3's symmetry, and the atoms lie up to 1.91 Å from its sites. A learned potential took the relaxation's first steps, and DFT finished it.", "The formation energy is relative to α-Ga, hcp Y (ferromagnetic in r²SCAN, unlike the real metal; the moments lower that metal by about 40 meV per Y atom) and trigonal Se."]}, "run_times": {"this_property": ["r²SCAN single point, 2 runs (10 atoms): 22 s (36 k-points, spin-polarised) and 80 s (180 k-points) on 4 vCPUs.", "r²SCAN relaxation (10 atoms, 36 k-points, 5 steps): 20 s on 4 vCPUs (Intel Xeon 6975P-C).", "r²SCAN single point with band energies, 2 runs (10 atoms, 36 k-points): 6 s (bands at 5 k-points) and 14 s (bands at 68 k-points) on 4 vCPUs (AMD EPYC).", "The learned potential PET-MAD, first guess at the structure, which DFT may not use (10 atoms): 12 s on 4 vCPUs (AMD EPYC).", "r²SCAN single point, 4 runs (10 atoms): from 21 s (64 k-points) to 28 s (3×3×3 k-mesh, spin-polarised) on 4 vCPUs (AMD EPYC), summing to 96 s.", "r²SCAN relaxation, 3 runs (10 atoms): from 14 s (3×3×3 k-mesh, 2 steps) to 30 s (3×3×3 k-mesh, 8 steps) on 4 vCPUs (AMD EPYC), summing to 62 s.", "r²SCAN relaxation, 2 runs: 11 s (10 atoms, 96 k-points, 2 steps) and 2.2 min (80 atoms, 2×2×2 k-mesh, 6 steps) on 16 vCPUs (AMD EPYC).", "r²SCAN single point with band energies, 2 runs: 13 s (10 atoms, 3×3×3 k-mesh, bands at 82 k-points) and 41 s (80 atoms, 1 k-point, bands at 7 k-points) on 16 vCPUs (AMD EPYC).", "r²SCAN single point with band energies, 4 runs (10 atoms): from 9 s (8 k-points, bands at 6 k-points) to 24 s (3×3×3 k-mesh, bands at 26 k-points) on 4 vCPUs (AMD EPYC), summing to 65 s.", "The learned potential PET-MAD, relaxations of the shaken end members, with the choice of their supercell (80 atoms): 56 s on 4 vCPUs (AMD EPYC).", "HSE06 single point with band energies, 4 runs (10 atoms, bands at 6 k-points): from 25 s (36 k-points) to 38 s (8 k-points) on 16 vCPUs (AMD EPYC), summing to 2.1 min.", "icet and the learned potential PET-MAD, search for a special quasirandom structure, and its relaxation to start DFT from (80 atoms): 3.4 min on 4 vCPUs (AMD EPYC).", "r²SCAN+SOC single point with band energies, 2 runs (10 atoms, 8 k-points, bands at 6 k-points): 30 to 38 s each on 4 vCPUs (AMD EPYC).", "HSE06 single point with unfolded bands (80 atoms, 1 k-point, bands at 5 k-points): 42 min on 32 vCPUs (AMD EPYC).", "Together these used 25 vCPU-hours.", "Its runs, timed or not, include those on its pure end members."]}}